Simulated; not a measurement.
{"formula": "HfNb8B12", "space_group": "Immm", "property": "Bader charges", "method": {"name": "r²SCAN, with Bader's analysis of the density", "program": "our DFT code", "known_error": "In our tests on over 100 crystals, our DFT code's and VASP's mean charges of an element differed by 0.01 e in the median, and by about 0.3 e at most, in perchlorates, where our DFT code's match a calculation with all the electrons."}, "notes": ["Sites are numbered by element in the order of the structure's list, and are given only where an element's atoms differ by 0.05 e or more.", "A Bader charge is not an oxidation state: in a salt it's usually smaller, and in an alloy it also counts how the atoms share the space.", "Our own script averages the atoms' charges, and gives any maximum of the density on a bond between two like atoms of a non-metal or metalloid to those atoms.", "Electrons between the atoms, as in an electride, count as an atom's unless the density has a maximum there.", "The values leave out spin–orbit coupling."], "values": {"mean_charges_e": {"Hf": 1.73, "Nb": 1.17, "B": -0.93}, "charges_of_unlike_sites_e": {"Nb1": 1.43, "Nb2": 1.09, "Nb3": 1.09, "Nb4": 1.08, "B1": -0.81, "B2": -0.8, "B3": -0.9, "B4": -0.99, "B5": -1.0, "B6": -1.05}, "mean_basin_volumes_Å3": {"Hf": 10.9, "Nb": 12.6, "B": 9.2}}, "structure": {"cell": {"a": 3.151, "b": 3.324, "c": 42.331}, "sites": [["Hf", "2a", 0, 0, 0], ["Nb", "4i", 0, 0, 0.3331], ["Nb", "4j", 0.5, 0, 0.0623], ["Nb", "4j", 0.5, 0, 0.2717], ["Nb", "4j", 0.5, 0, 0.3945], ["B", "4i", 0, 0, 0.1456], ["B", "4i", 0, 0, 0.1883], ["B", "4i", 0, 0, 0.4783], ["B", "4j", 0.5, 0, 0.123], ["B", "4j", 0.5, 0, 0.2109], ["B", "4j", 0.5, 0, 0.4553]], "relaxed_in": "r²SCAN", "starting_structure": "a calculated one from the Materials Project"}, "ground_state": {"method": "r²SCAN", "program": "our DFT code", "energy_above_hull_meV_per_atom": 5, "magnetic_order": "none"}, "run_times": {"this_property": ["Our DFT code, r²SCAN single point with Bader charges (21 atoms, 480 k-points): 31 s on 16 vCPUs (AMD EPYC)."]}}